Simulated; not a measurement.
{"series": "Loss of OAc from M(NMe2)3(OAc) as a radical, in the gas", "what_changes": "the central atom, M", "about": "These values are gathered from the members' own records, and the series may have further members that aren't given here. A pair of members is compared in the methods that have both. The methods disagree on it if two put it in opposite orders, each by more than any stated margin, and it's otherwise too close to tell if one is within that margin. Signs are counted likewise. A percentage is null where the mean size is within the margin. Agreement between methods doesn't show that they're right.", "quantities": [{"quantity": "the reaction's enthalpy at 298 K, in kJ/mol", "methods_and_checks": [{"for": ["Ti(NMe2)3(OAc)", "Zr(NMe2)3(OAc)", "Hf(NMe2)3(OAc)"], "about": "Single points, in Gaussian bases, on PBE0-D3(BJ) structures, with shared vibrational and spin–orbit terms. CCSD(T) is in a triple-zeta basis, with MP2's correction to quadruple zeta. A member may never have been made. The check that follows covers only the members that are marked as within it. On 30 measured transition metals' bond enthalpies (nearly all to F, Cl or methyl, and none of them to Zr or Hf), ωB97M-V is off by a mean of 18 kJ/mol (4.8%), and passes the marks that were set beforehand."}, {"for": ["Si(NMe2)3(OAc)"], "about": "Single points, in Gaussian bases, on PBE0-D3(BJ) structures, with shared vibrational and spin–orbit terms. CCSD(T) is in a triple-zeta basis, with MP2's correction to quadruple zeta. A member may never have been made. The check that follows covers only the members that are marked as within it. On 36 measured main-group bond enthalpies (nearly all to H, halogens or alkyls, and none of them to Ga or In), ωB97M-V is off by a mean of 10 kJ/mol (3.1%), and passes the marks that were set beforehand."}], "members": [{"member": "Ti(NMe2)3(OAc)", "note": "ωB97M-V's reaction energy is 32 kJ/mol below CCSD(T)'s 519 (both electronic), so the main value is unsure. The DFT code warned of OAc in CCSD(T) (other roots, reference not lowest), so that method's value is less sure.", "ωB97M-V": 475.1, "PBE0-D3(BJ)": 456.9, "r²SCAN-D4": 465.5, "ωB97M(2)": 498.3, "CCSD(T)": 507.0}, {"member": "Zr(NMe2)3(OAc)", "note": "The DFT code warned of OAc in CCSD(T) (other roots, reference not lowest), so that method's value is less sure.", "ωB97M-V": 556.6, "PBE0-D3(BJ)": 518.9, "r²SCAN-D4": 505.4, "ωB97M(2)": 551.1, "CCSD(T)": 552.9}, {"member": "Hf(NMe2)3(OAc)", "note": "The DFT code warned of OAc in CCSD(T) (other roots, reference not lowest), so that method's value is less sure.", "ωB97M-V": 579.1, "PBE0-D3(BJ)": 537.5, "r²SCAN-D4": 524.7, "ωB97M(2)": 573.5, "CCSD(T)": 577.9}, {"member": "Si(NMe2)3(OAc)", "note": "The DFT code warned of OAc in CCSD(T) (other roots, reference not lowest), so that method's value is less sure.", "ωB97M-V": 536.6, "PBE0-D3(BJ)": 490.1, "r²SCAN-D4": 469.7, "ωB97M(2)": 525.3, "CCSD(T)": 526.9}], "agreement": {"margin": 4.0, "all methods": {"on_each_member's_sign": {"agree": 4, "disagree": 0}, "on_each_pair's_order": {"agree": 6, "disagree": 0}}, "PBE0-D3(BJ) against ωB97M-V": {"on_each_member's_sign": {"agree": 4, "disagree": 0}, "on_each_pair's_order": {"agree": 6, "disagree": 0}, "mean_difference": -36.0, "mean_absolute_difference_as_percent_of_the_mean_size": 6.7, "mean_absolute_difference_in_changes_between_members_as_percent_of_their_mean_size": 26.7}, "r²SCAN-D4 against ωB97M-V": {"on_each_member's_sign": {"agree": 4, "disagree": 0}, "on_each_pair's_order": {"agree": 6, "disagree": 0}, "mean_difference": -45.5, "mean_absolute_difference_as_percent_of_the_mean_size": 8.5, "mean_absolute_difference_in_changes_between_members_as_percent_of_their_mean_size": 52.7}, "ωB97M(2) against ωB97M-V": {"on_each_member's_sign": {"agree": 4, "disagree": 0}, "on_each_pair's_order": {"agree": 6, "disagree": 0}, "mean_difference": 0.2, "mean_absolute_difference_as_percent_of_the_mean_size": 2.1, "mean_absolute_difference_in_changes_between_members_as_percent_of_their_mean_size": 31.2}, "CCSD(T) against ωB97M-V": {"on_each_member's_sign": {"agree": 4, "disagree": 0}, "on_each_pair's_order": {"agree": 6, "disagree": 0}, "mean_difference": 4.32, "mean_absolute_difference_as_percent_of_the_mean_size": 2.2, "mean_absolute_difference_in_changes_between_members_as_percent_of_their_mean_size": 38.3}}}]}